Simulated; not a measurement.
{"formula": "Sc5Ni4Pt", "space_group": "P4/mmm", "property": "orbital make-up of the electronic states", "method": {"name": "r²SCAN, with Löwdin's projections of the states", "program": "our DFT code", "known_error": "In our tests on 61 crystals, our DFT code and VASP agreed within 0.05 eV on a centre and 1 point on a share nine times in ten, but another choice of orbitals often changes a share by 10 to 60% of itself, and typically moves a centre by 0.1 eV, or by 0.3 for an early metal's d and 0.7 for a metal's p."}, "notes": ["Our DFT code projects the states on free atoms' orbitals, made orthogonal by Löwdin's method, and our own script averages over energy, so counts and shares are approximate.", "A shell's centre is the mean energy of the middle 80% of its filled states, over all its element's atoms, and its marks are the means around their 10% and 90% points. Its count includes its share of the bonds, so a formally empty shell has one too.", "Energies are from the Fermi level, and states are counted down to −12 eV, or −17 for Sc 3d. A shell may have gaps between its marks, so its centre is a mean and needn't be a level. Weight in a distant band can pull a mark far out, and the centre too.", "Densities of states are of both spins, and are converged to about 5%, except beside narrow peaks and in dips. Those at the Fermi level are averaged over about 0.1 eV, so beside a steep edge they take in its tail.", "The rest of the states lies in shells that aren't named, such as most elements' outer s, or in no orbital, as between the atoms. Most metals' empty p shells aren't projected on, so their neighbours' counts and shares take in part of that weight.", "The d shell of Sc is wide enough to take in part of the neighbours' states, so its weight in the filled states and at the Fermi level can be too high.", "These states are calculated without spin–orbit coupling, which would split Pt 5d."], "structure": {"cell": {"a": 3.175, "c": 15.905}, "sites": [["Sc", "1a", 0, 0, 0], ["Sc", "2g", 0, 0, 0.1965], ["Sc", "2g", 0, 0, 0.3932], ["Ni", "2h", 0.5, 0.5, 0.0978], ["Ni", "2h", 0.5, 0.5, 0.2952], ["Pt", "1d", 0.5, 0.5, 0.5]], "relaxed_in": "r²SCAN", "starting_structure": "a calculated one from the Alexandria database"}, "values": {"filled_shells": {"Sc 3d": {"electrons_per_atom": 1.9, "centre_eV": -2.33, "lower_mark_eV": -4.3, "upper_mark_eV": -0.4}, "Ni 3d": {"electrons_per_atom": 8.9, "centre_eV": -2.1, "lower_mark_eV": -2.9, "upper_mark_eV": -1.2}, "Pt 5d": {"electrons_per_atom": 9.0, "centre_eV": -3.91, "lower_mark_eV": -5.0, "upper_mark_eV": -2.3}}, "states_at_the_fermi_level_per_eV_per_atom": 0.63, "mean_states_per_eV_per_atom_in_ranges_from_the_fermi_level": {"−1.5 to 0 eV": 0.59, "−0.3 to 0 eV": 0.61, "0 to 0.3 eV": 0.67, "0 to 1.5 eV": 0.95}, "shares_at_the_fermi_level_percent": {"Sc 3d": 41, "Ni 3d": 30, "Pt 5d": 3, "the rest": 26}, "states_at_the_fermi_level_per_eV_per_atom_of_its_element": {"Sc 3d": 0.52, "Ni 3d": 0.47, "Pt 5d": 0.21}}, "ground_state": {"method": "r²SCAN", "program": "our DFT code", "energy_above_hull_meV_per_atom": 15, "magnetic_order": "none"}, "notes_on_the_results": {"notes": ["Within 1.5 eV of the Fermi level the density of states, per eV and atom and averaged over about 0.1 eV, is highest (1.65) at +1.20 eV. It stays above half of that from +0.78 to +1.43 eV. Within 1.5 eV of the Fermi level it is lowest (0.36) at −0.90 eV."]}, "run_times": {"this_property": ["Our DFT code, r²SCAN single point with density of states (10 atoms, 363 k-points, 2,205-point k-mesh for the density of states): 18 s on 16 vCPUs (AMD EPYC)."]}}